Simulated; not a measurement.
{"formula": "NaNd(SO4)2", "space_group": "P-1", "property": "band gap", "method": {"name": "HSE06, without phonons or spin–orbit coupling", "program": "our DFT code"}, "notes": ["HSE06's band edges were sought on its k-mesh, at points where the ground state's bands lie at or near their edges, and where its own levels pointed to a narrower gap. So a place that symmetry doesn't fix is usually taken from those bands, and is only rough.", "Real 4f levels can lie within the gap, and absorb light below it.", "Coordinates of k are in the reciprocal axes of the conventional cell.", "The remaining notes are on the crystal's structure and ground state.", "Nd is calculated as trivalent, with its 4f electrons held in the core, so their moment and levels are left out. Its PAW file is pslibrary's, regenerated with an added f projector that was set by agreement with VASP."], "structure": {"cell": {"a": 6.313, "b": 6.952, "c": 7.123, "alpha": 99.05, "beta": 96.35, "gamma": 90.7}, "sites": [["Na", "2i", 0.0595, 0.193, 0.2876], ["Nd", "2i", 0.3618, 0.6947, 0.2048], ["S", "2i", 0.1323, 0.3177, 0.7856], ["S", "2i", 0.4361, 0.7873, 0.7144], ["O", "2i", 0.0023, 0.1608, 0.8406], ["O", "2i", 0.0175, 0.5268, 0.2494], ["O", "2i", 0.247, 0.2458, 0.621], ["O", "2i", 0.2856, 0.7927, 0.5404], ["O", "2i", 0.3026, 0.393, 0.9445], ["O", "2i", 0.3115, 0.794, 0.879], ["O", "2i", 0.4108, 0.0446, 0.2535], ["O", "2i", 0.4399, 0.391, 0.3126]], "relaxed_in": "r²SCAN", "starting_structure": "a measured one from the Crystallography Open Database"}, "values": {"band_gap_eV": 7.52, "gap_type": "indirect", "valence_top_at": "zone-boundary point k = (0.5, −0.5, 0)", "conduction_bottom_at": "zone-boundary point k = (0, 0.5, −0.5)", "least_direct_gap_eV": 7.65, "least_direct_gap_at": "near k = (0.05, −0.5, 0.37)"}, "ground_state": {"method": "r²SCAN", "program": "our DFT code", "energy_above_hull_meV_per_atom": 0, "band_gap_eV": 6.31, "magnetic_order_without_4f_moments": "none"}, "notes_on_the_results": {"on_the_method": {"known_error": "In our tests on 19 crystals other than halides to which it gave over 6 eV, HSE06 missed the measured gap, mostly an edge of absorption, by 0.65 eV on average, and was usually too narrow."}}, "run_times": {"this_property": ["Our DFT code, HSE06 single point with band energies (24 atoms, 3×3×3 k-mesh, bands at 8 k-points): 3.0 min on 16 vCPUs (AMD EPYC)."]}}